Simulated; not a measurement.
{"formula": "FeRh2Al8", "space_group": "Immm", "property": "magnetic ground state among collinear orders", "method": {"name": "r²SCAN", "program": "dft", "known_error": "On metals of V to Ni other than oxides and halides in our tests, it told rightly whether a magnet has a net moment or is an antiferromagnet in 82 of 96, made strong magnets' net moments 14% too large on average, and gave moments to 13 of 22 that have no magnetic order. Its competing phases and elements may have used any of our builds. Put on one zero, their energies agreed within 0.13 meV per atom in nine of ten, but about one magnetic run in fifty ended in another state."}, "notes": ["The moments are spins alone, and a site's is that within a sphere whose radius is about 0.4 of its atom's shortest bond.", "r²SCAN puts the magnetic metals Cr, Fe and Co too low in energy beside many of their compounds, so one that has been made can seem unstable, most of all where that element is among its competing phases.", "Plain r²SCAN's moments in the antiferromagnetic metals that we tested were about right where the measured ones are large, but 1 to 2 μB too high where those are about 2 μB or less. Plain r²SCAN also gives moments, small or large, to many metals that have no magnetic order."], "caution": "Some of these results are doubtful; see the notes after them.", "values": {"magnetic_order": "antiferromagnetic", "kind_of_order_is_decided_in_this_method": true, "net_moment_μB_per_formula_unit": 0.0, "site_moments_μB": {"Fe": [1.86, -1.86]}, "list_of_orders": [{"order": "the ground state's order (spins opposed in all of the Fe–Fe pairs at 4.04 Å, half at 6.82 Å and none at 7.39 Å)", "energy_meV_per_magnetic_atom": -63}, {"order": "spins opposed in all of the Fe–Fe pairs at 4.04 Å, half at 6.82 Å and all at 7.39 Å", "energy_meV_per_magnetic_atom": -38}, {"order": "spins opposed in none of the Fe–Fe pairs at 4.04 Å, half at 6.82 Å and all at 7.39 Å", "energy_meV_per_magnetic_atom": -6.6}, {"order": "parallel spins", "energy_meV_per_magnetic_atom": 0}]}, "structure": {"cell": {"a": 4.033, "b": 7.398, "c": 10.746}, "sites": [["Fe", "2a", 0, 0, 0], ["Rh", "4i", 0, 0, 0.2973], ["Al", "4h", 0, 0.1822, 0.5], ["Al", "4j", 0.5, 0, 0.1358], ["Al", "8l", 0, 0.2789, 0.1579]], "relaxed_in": "r²SCAN", "starting_structure": "a calculated one from the Alexandria database"}, "ground_state": {"method": "r²SCAN", "program": "dft", "energy_above_hull_meV_per_atom": 43}, "notes_on_the_results": {"notes": ["By their coarse meshes of k-points, the list's energies can be several meV off.", "Spins are opposed in all of the Fe–Fe pairs at 4.03 Å. The spins form alternating (101) layers, 3.8 Å apart.", "This is the lowest state found from ten collinear starts. The list's distances and energies, per Fe, are from rougher runs with fewer k-points, on the structure relaxed from parallel spins. With the two compared states relaxed and with the full k-points, this state lies 70 meV per Fe below parallel spins. The list leaves out further states, from +1.1 up."]}}